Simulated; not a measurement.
{"material": "amorphous InGaZnO₄", "defect": "C in place of O", "method": "These results are calculated by density functional theory, in the hybrid HSE06 unless a key names another functional. The film is modelled by 6 periodic cells, with no surface, which were chosen from 8 for a low energy and a wide gap. First the learned potential PET-MAD-S 1.6 quenched them from the melt at about 60 K/ps, with springs to keep hot anions from pairing. r²SCAN then aged each by keeping whichever of over 100 local disturbances lowered it, and r²SCAN+rVV10 relaxed it to zero stress. Plain r²SCAN then relaxed its atoms once more. Each site is a random O atom of a cell. The film only relaxes about the defect, and isn't melted or annealed with it, so an impurity that was there during growth may be bonded otherwise. Our plane-wave PAW DFT code relaxed each charge at fixed volume and spin, first in r²SCAN (500 eV) from distorted starts and from the neighbouring charges' structures, and then in HSE06 (450 eV) from the best of those, at the k-point (¼, ¼, ¼), with Γ too for the band edges. Spin–orbit coupling and zero-point motion are left out. Charged cells have Kumagai and Oba's correction, and vertical levels that of Gake et al., both in our own code, with the film's dielectric constants from perturbation theory in r²SCAN, at Γ in one to three of its cells.", "known_error": "In our tests, mostly on vacancies, H and main-group guests in oxides and nitrides, a site's thermodynamic level in HSE06 moved by 0.05 eV in VASP at the same structures (root mean square), by 0.2 in a cell four times as large, and by 0.2 with 60% more starts, which moved a mean of six sites by 0.1. Most hardly moved, and a few by 1 eV or more. Those starts moved HSE06's vertical levels by 0.4 eV, and formation energies in both HSE06 and r²SCAN by 0.2, apart from two sites in Si₃N₄. Where we compared them, HSE06's gaps of such cells lay from about 1.5 eV under measured ones (SiO₂ and AlN) to about 1 over (Nb₂O₅), so whether a level near an edge is in a real film's gap isn't settled.", "check_against_measurements": "In HSE06, eleven vertical levels in amorphous oxides were 0.9 eV from measured absorption, photoemission and detrapping energies (root mean square), which misses our bar of 0.6, though an absorption also has the attraction that these leave out. The error in a change was 1.2 eV, against 2.1 for predicting none. HSE06's thermodynamic levels in two silicate glasses failed against redox potentials in melts: under 80% of pairs were in order, and changes were worse than predicting none. A melt compensates each charge and these cells don't, and the errors follow the defect's charge, by about 1 eV for each unit.", "definitions": "A level is the Fermi level at which two relaxed charges are equal in energy, whatever barrier lies between them. A vertical level keeps the atoms of its first charge, and has no attraction between electron and hole. Each method's edges are its own highest filled and lowest empty levels of the same cell with nothing added. They can be tail states, and they and the film's own traps can lie on the miscoordinated atoms that a fast quench leaves. U is the level at which a charge gains an electron less that at which it loses one. It is given only at sites where every carrier is on or beside the defect, so its mean needn't be the difference of the mean levels. A carrier counts as spread if under about half of it lies in a sphere of 15 atoms' volume. So small a cell can't hold a shallow, hydrogen-like state. A state with no unpaired electron is spin-restricted. Each method has its own state of each charge, which is the lowest that it found, except that one with a spread carrier has to be 0.7 eV lower to count, and one with a carrier trapped elsewhere 0.5 eV. Charges that weren't tried can be lower, as the film itself can trap further carriers. A bond is any contact within 0.45 Å of the covalent radii's sum that no third atom bridges at over 80°. Formation energies have the Fermi level at the method's own valence edge, and exchange atoms with graphite and O₂ molecules. They leave out what the glass itself gained, where undoing the defect shows a gain. An atom's spin or share is that in its Voronoi cell.", "charges_tried": ["+2", "+1", "0", "−1", "−2"], "site": "4 of 6", "place_angstrom": [10.09, 7.01, 2.05], "bonds_of_the_O_that_was_there_in_r2scan": "Ga at 1.82, In at 2.12, In at 2.22 Å", "the_host_cells_atoms_by_number_of_bonds_in_r2scan": {"Ga": {"4": 9, "5": 5, "6": 1}, "In": {"5": 5, "6": 10}, "O": {"3": 24, "4": 36}, "Zn": {"4": 11, "5": 4}}, "structure_before_relaxing_made_from_the_r2scan_host": {"lattice_angstrom": [[10.903, -0.011, -0.027], [-0.012, 10.698, -0.102], [-0.027, -0.1, 10.955]], "positions_angstrom": {"Ga1": [5.69, 5.49, 4.15], "Ga2": [9.83, 1.01, 4.79], "Ga3": [9.52, 4.23, 11.1], "Ga4": [4.11, -0.54, 3.29], "Ga5": [3.78, 9.61, 0.17], "Ga6": [2.34, 6.7, 9.95], "Ga7": [9.78, 8.36, 5.24], "Ga8": [8.16, 7.44, -0.08], "Ga9": [10.02, 4.22, 5.88], "Ga10": [1.46, 1.82, 6.13], "Ga11": [1.55, 4.39, 7.52], "Ga12": [-0.01, 6.71, 0.47], "Ga13": [7.14, 2.9, 5.71], "Ga14": [5.01, 8.21, 5.47], "Ga15": [5.27, 1.11, 8.09], "In16": [8.59, 1.51, 8.51], "In17": [2.72, 9.09, 8.07], "In18": [6.26, 4.55, 12.26], "In19": [7.21, 10.22, 10.59], "In20": [3.75, 6.66, 1.92], "In21": [1.58, 0.93, 1.96], "In22": [7.14, 10.53, 5.3], "In23": [9.68, 1.56, 0.81], "In24": [7.26, 4.57, 8.95], "In25": [11.16, 9.44, 10.3], "In26": [0.88, 8.36, 2.6], "In27": [9.12, 5.59, 3.28], "In28": [4.13, 5.8, 7.1], "In29": [4.2, 4.17, -1.23], "In30": [3.87, 2.98, 3.33], "O31": [9.85, 7.59, 10.16], "O32": [3.21, 2.49, 10.66], "O33": [10.76, 5.06, 7.33], "O34": [8.02, 0.63, 1.49], "O35": [9.54, 3.87, 1.92], "O36": [7.96, 1.67, 4.49], "O37": [6.08, 3.6, 10.45], "O38": [9.01, 0.54, 6.68], "O39": [3.69, 0.23, 8.37], "O40": [5.23, 7.38, 3.78], "O41": [9.3, 10.7, 9.89], "O42": [10.69, 9.85, 1.39], "O43": [1.63, 2.57, 7.81], "O44": [3.7, 7.79, 6.78], "O45": [4.45, 4.93, 2.85], "O46": [3.91, 9.66, 4.97], "O47": [2.21, 10.51, 0.02], "O48": [7.72, 8.63, 1.25], "O49": [5.56, 3.63, 4.93], "O50": [2.52, 4.99, 6.0], "O51": [9.61, 8.48, 7.1], "O52": [2.04, 9.99, 3.12], "O53": [8.32, 4.37, 5.25], "O54": [5.74, 2.71, 2.07], "O55": [2.07, 6.73, 3.03], "O56": [0.3, 5.04, -0.19], "O57": [-0.04, 4.95, 4.36], "O58": [3.71, 8.11, 9.82], "O59": [3.05, 5.4, 11.16], "O60": [10.59, 1.43, 3.07], "O61": [8.25, 6.23, 7.98], "O62": [0.65, 8.06, 4.85], "O63": [8.11, 5.48, 10.88], "O64": [6.79, 0.59, 8.94], "O65": [1.24, 7.59, 8.7], "O66": [5.65, 6.68, 0.85], "O67": [0.68, 2.01, 0.3], "O68": [3.73, 1.06, 2.41], "O69": [1.96, 3.17, 2.44], "O70": [5.79, 6.15, 5.9], "O71": [6.55, 8.85, 6.33], "O72": [7.79, 3.18, 7.49], "O73": [5.41, 5.67, 8.77], "O74": [10.7, 2.55, 5.58], "O75": [2.7, 5.26, 8.66], "O76": [1.02, 10.36, 8.58], "O77": [4.71, 2.93, 8.02], "O78": [8.9, 2.84, 10.13], "O79": [7.13, 5.43, 2.98], "O80": [0.73, 0.15, 5.84], "O81": [7.06, 8.27, 9.62], "O82": [9.15, 9.87, 4.26], "O83": [2.93, 2.13, 5.09], "O84": [6.08, 10.27, 3.39], "O85": [8.66, 7.05, 4.75], "O86": [5.94, 1.32, 6.31], "O87": [4.17, 8.82, 1.79], "O88": [1.47, 7.77, 0.44], "O89": [5.23, 10.69, 0.02], "Zn90": [7.69, 8.19, 7.76], "Zn91": [10.29, 6.86, 8.16], "Zn92": [1.55, 6.1, 4.72], "Zn93": [0.2, 3.35, 3.21], "Zn94": [1.78, 3.77, 0.58], "Zn95": [10.51, 10.23, 7.29], "Zn96": [5.43, 7.18, 9.97], "Zn97": [4.33, 2.7, 6.2], "Zn98": [8.96, 9.74, 2.29], "Zn99": [1.98, 9.57, 5.04], "Zn100": [7.74, 6.07, 6.13], "Zn101": [6.83, 1.35, 2.84], "Zn102": [2.18, 1.23, 9.48], "Zn103": [4.72, 1.74, 0.7], "Zn104": [6.16, 8.3, 2.34], "C105": [10.09, 7.01, 2.05]}}, "gap_in_hse06_ev": 2.78, "gap_in_r2scan_ev": 1.63, "levels": [{"charges": "+2/+1", "above_valence_edge_in_hse06_ev": 2.84, "below_conduction_edge_in_hse06_ev": -0.05, "above_valence_edge_in_r2scan_ev": 1.95, "notes_on_hse06": ["Here it lies above the conduction edge, so charge +1 is at best metastable."]}, {"charges": "+1/0", "above_valence_edge_in_hse06_ev": 2.11, "below_conduction_edge_in_hse06_ev": 0.67, "above_valence_edge_in_r2scan_ev": 1.31}, {"charges": "0/−1", "above_valence_edge_in_hse06_ev": 3.05, "below_conduction_edge_in_hse06_ev": -0.26, "above_valence_edge_in_r2scan_ev": 1.89, "notes_on_hse06": ["Here it lies above the conduction edge, so charge −1 is at best metastable."]}, {"charges": "−1/−2", "above_valence_edge_in_hse06_ev": 2.47, "below_conduction_edge_in_hse06_ev": 0.32, "above_valence_edge_in_r2scan_ev": 1.76}, {"charges": "+2/0", "above_valence_edge_in_hse06_ev": 2.47, "below_conduction_edge_in_hse06_ev": 0.31, "above_valence_edge_in_r2scan_ev": 1.63}, {"charges": "0/−2", "above_valence_edge_in_hse06_ev": 2.76, "below_conduction_edge_in_hse06_ev": 0.03, "above_valence_edge_in_r2scan_ev": 1.83}], "vertical_levels": [{"from_charge": "+1", "to_charge": "+2", "above_valence_edge_in_hse06_ev": 0.4, "below_conduction_edge_in_hse06_ev": 2.39}, {"from_charge": "+1", "to_charge": "0", "above_valence_edge_in_hse06_ev": 3.27, "below_conduction_edge_in_hse06_ev": -0.48, "notes_on_hse06": ["Here it lies within the conduction band."]}, {"from_charge": "0", "to_charge": "+1", "above_valence_edge_in_hse06_ev": 1.01, "below_conduction_edge_in_hse06_ev": 1.78}, {"from_charge": "−1", "to_charge": "0", "above_valence_edge_in_hse06_ev": 0.7, "below_conduction_edge_in_hse06_ev": 2.09}, {"from_charge": "−2", "to_charge": "−1", "above_valence_edge_in_hse06_ev": 1.17, "below_conduction_edge_in_hse06_ev": 1.61}], "u_by_charge_in_hse06_ev": {"+1": -0.72, "0": 0.94, "−1": -0.58}, "states_in_hse06": [{"charge": "+2", "unpaired_electrons": 0, "carriers": "on or beside the defect", "lowest_of_the_charges_tried_at_fermi_levels": "below 2.47 eV", "formation_energy_in_r2scan_ev": 3.38, "correction_included_in_hse06_ev": 0.46, "bonds_of_the_added_C": "O at 1.24, Ga at 1.97, In at 2.18 Å", "new_bonds_between_anions": ["O55–C105 at 1.24 Å"], "unpaired_electrons_tried_in_either_method": [0, 2], "starts": {"HSE06": 1, "r²SCAN": 15}, "largest_force_ev_per_angstrom": 0.017, "relaxed_positions_of_atoms_that_moved_over_0.15_angstrom": {"Ga2": [9.84, 0.96, 5.01], "Ga3": [10.16, 3.53, 10.91], "Ga8": [7.85, 7.38, 0.01], "Ga9": [9.71, 4.05, 6.26], "Ga10": [1.35, 1.74, 6.47], "Ga11": [1.52, 4.37, 7.88], "Ga12": [-0.41, 6.57, 0.23], "Ga13": [7.04, 2.83, 5.6], "Ga15": [5.15, 1.2, 7.89], "In16": [8.49, 1.57, 8.38], "In18": [7.03, 4.33, 12.08], "In19": [7.19, 10.4, 10.41], "In20": [4.43, 6.79, 1.86], "In21": [1.7, 1.19, 1.97], "In23": [9.64, 1.61, 1.78], "In24": [7.61, 4.63, 8.94], "In25": [10.77, 9.55, 10.27], "In26": [1.4, 8.8, 1.97], "In27": [9.17, 5.17, 3.4], "In28": [4.11, 5.92, 7.28], "In29": [4.46, 4.14, -1.26], "In30": [4.07, 3.07, 3.22], "O31": [9.65, 7.7, 10.03], "O32": [3.29, 2.66, 10.77], "O34": [8.0, 0.45, 1.47], "O35": [9.06, 3.63, 1.58], "O37": [6.35, 3.58, 10.31], "O38": [8.89, 0.43, 6.66], "O40": [5.41, 7.46, 3.71], "O41": [9.11, 10.63, 9.52], "O42": [10.68, 10.12, 1.35], "O43": [1.6, 2.55, 8.1], "O44": [3.8, 7.88, 6.9], "O45": [4.09, 5.17, 3.14], "O46": [3.83, 9.5, 4.9], "O47": [2.27, 10.72, 0.15], "O48": [8.26, 8.09, 1.65], "O49": [5.42, 3.59, 4.87], "O50": [2.54, 4.93, 6.31], "O52": [1.96, 10.25, 3.21], "O54": [5.87, 2.81, 1.99], "O55": [0.15, 7.29, 2.88], "O56": [0.52, 5.0, -0.19], "O57": [-0.03, 4.77, 4.71], "O59": [3.19, 5.75, 11.39], "O60": [10.8, 1.62, 3.46], "O61": [8.25, 6.27, 7.83], "O62": [0.77, 7.94, 5.33], "O63": [8.45, 5.54, 10.81], "O64": [6.61, 0.91, 8.95], "O65": [1.35, 7.4, 8.53], "O66": [6.07, 6.67, 0.58], "O67": [0.28, 2.14, 0.51], "O68": [3.86, 1.11, 2.5], "O72": [7.95, 3.28, 7.22], "O74": [10.55, 2.44, 6.02], "O75": [2.78, 5.2, 8.93], "O76": [0.96, 10.29, 8.71], "O77": [4.57, 2.99, 7.88], "O78": [9.16, 3.19, 9.48], "O80": [0.72, 0.09, 6.03], "O81": [6.99, 8.41, 9.67], "O83": [2.49, 2.36, 5.14], "O85": [8.6, 7.11, 4.59], "O87": [3.69, 8.79, 1.82], "O88": [1.15, 7.82, 0.21], "O89": [5.3, 10.68, 0.2], "Zn92": [1.14, 6.1, 5.52], "Zn93": [0.97, 3.26, 4.09], "Zn94": [2.15, 4.22, 0.77], "Zn95": [10.4, 10.15, 7.41], "Zn96": [5.37, 7.26, 9.81], "Zn97": [3.88, 3.21, 6.14], "Zn100": [7.63, 6.17, 6.03], "Zn101": [6.73, 1.24, 2.78], "Zn104": [7.24, 7.53, 3.14], "C105": [10.32, 6.54, 2.16]}}, {"charge": "+1", "unpaired_electrons": 1, "carriers": "on or beside the defect", "formation_energy_in_r2scan_ev": 5.33, "correction_included_in_hse06_ev": 0.11, "bonds_of_the_added_C": "O at 1.35, Ga at 1.98, In at 2.17, In at 2.38 Å", "new_bonds_between_anions": ["O48–C105 at 1.35 Å"], "atoms_with_most_spin": [{"atom": "C105", "spin": 0.49}, {"atom": "O48", "spin": 0.22, "from_the_added_atom_angstrom": 1.3, "bonds": "C at 1.35, Ga at 1.98, Zn at 2.15 Å"}], "other_minima": [{"uncorrected_energy_over_this_in_hse06_ev": 0.27, "unpaired_electrons": 1, "carriers": "some spread over the cell"}], "unpaired_electrons_tried_in_either_method": [1, 3], "starts": {"HSE06": 2, "r²SCAN": 14}, "largest_force_ev_per_angstrom": 0.032, "relaxed_positions_of_atoms_that_moved_over_0.15_angstrom": {"Ga3": [9.58, 4.09, 11.12], "Ga6": [2.49, 6.82, 10.0], "Ga13": [7.04, 2.89, 5.59], "Ga15": [5.12, 1.32, 7.85], "In16": [8.38, 1.63, 8.3], "In17": [2.74, 9.24, 8.05], "In19": [7.11, 10.34, 10.28], "In20": [3.68, 6.7, 2.08], "In23": [9.75, 1.21, 0.23], "In25": [11.41, 9.18, 10.26], "In26": [0.83, 8.21, 2.81], "In28": [4.15, 5.99, 7.25], "O34": [8.08, 0.44, 1.26], "O39": [3.6, 0.4, 8.26], "O41": [9.1, 10.7, 9.41], "O42": [10.7, 10.15, 1.05], "O45": [4.51, 4.88, 2.69], "O48": [8.82, 8.06, 1.66], "O50": [2.63, 4.99, 6.16], "O55": [1.98, 6.53, 3.11], "O56": [0.41, 4.93, -0.14], "O58": [3.81, 8.27, 9.74], "O59": [3.7, 5.86, 11.09], "O60": [10.64, 1.32, 3.21], "O62": [0.73, 8.01, 5.04], "O63": [8.29, 5.4, 10.76], "O64": [6.55, 0.9, 8.89], "O65": [1.33, 7.72, 8.78], "O66": [6.42, 7.15, 0.85], "O72": [7.69, 3.33, 7.4], "O74": [10.63, 2.53, 5.75], "O75": [2.67, 5.32, 8.8], "O77": [4.65, 3.15, 7.92], "O84": [6.15, 10.12, 3.27], "O88": [1.51, 7.63, 0.51], "Zn92": [1.5, 6.04, 4.88], "Zn94": [1.71, 3.62, 0.59], "Zn95": [10.38, 10.27, 7.46], "Zn96": [5.42, 7.21, 10.14], "Zn97": [3.99, 3.28, 6.16], "Zn98": [9.26, 10.04, 2.35], "Zn101": [6.95, 1.23, 2.67], "C105": [9.9, 7.34, 2.01]}}, {"charge": "0", "unpaired_electrons": 0, "carriers": "on or beside the defect", "lowest_of_the_charges_tried_at_fermi_levels": "above 2.47 eV and below 2.76 eV", "formation_energy_in_r2scan_ev": 6.64, "bonds_of_the_added_C": "O at 1.48, Ga at 1.96, In at 2.16, In at 2.17 Å", "new_bonds_between_anions": ["O48–C105 at 1.48 Å"], "other_minima": [{"uncorrected_energy_over_this_in_hse06_ev": 1.27, "unpaired_electrons": 2}], "unpaired_electrons_tried_in_either_method": [0, 2], "starts": {"HSE06": 2, "r²SCAN": 19}, "largest_force_ev_per_angstrom": 0.041, "relaxed_positions_of_atoms_that_moved_over_0.15_angstrom": {"Ga6": [2.46, 6.83, 9.98], "Ga13": [7.03, 2.89, 5.6], "Ga15": [5.13, 1.31, 7.84], "In16": [8.42, 1.61, 8.3], "In17": [2.72, 9.24, 8.04], "In19": [7.13, 10.35, 10.3], "In20": [3.68, 6.72, 2.06], "In23": [9.74, 1.28, 0.29], "In25": [11.38, 9.21, 10.25], "In26": [0.76, 8.21, 2.76], "In28": [4.12, 6.0, 7.24], "O34": [8.07, 0.46, 1.27], "O39": [3.61, 0.39, 8.25], "O41": [9.12, 10.72, 9.46], "O42": [10.69, 10.18, 1.06], "O45": [4.5, 4.9, 2.7], "O48": [8.68, 8.08, 1.65], "O50": [2.61, 4.99, 6.14], "O52": [1.98, 9.81, 3.04], "O55": [1.98, 6.57, 3.09], "O58": [3.81, 8.26, 9.72], "O59": [3.65, 5.83, 11.08], "O60": [10.7, 1.34, 3.24], "O62": [0.71, 8.0, 5.03], "O63": [8.29, 5.39, 10.75], "O64": [6.57, 0.87, 8.86], "O65": [1.32, 7.72, 8.74], "O66": [6.36, 7.01, 0.84], "O72": [7.65, 3.29, 7.42], "O74": [10.61, 2.5, 5.79], "O77": [4.65, 3.13, 7.92], "O78": [9.01, 2.81, 10.0], "O80": [0.8, 0.12, 5.97], "O84": [6.2, 10.09, 3.25], "Zn92": [1.48, 6.04, 4.85], "Zn95": [10.42, 10.26, 7.41], "Zn96": [5.41, 7.2, 10.12], "Zn97": [3.98, 3.28, 6.17], "Zn98": [9.19, 9.92, 2.3], "Zn101": [6.95, 1.26, 2.67], "Zn104": [6.33, 8.23, 2.4], "C105": [9.84, 7.25, 2.05]}}, {"charge": "−1", "unpaired_electrons": 1, "carriers": "on or beside the defect", "formation_energy_in_r2scan_ev": 8.53, "correction_included_in_hse06_ev": 0.11, "bonds_of_the_added_C": "Ga at 1.91, In at 2.11, In at 2.16 Å", "atoms_with_most_spin": [{"atom": "C105", "spin": 0.78}], "unpaired_electrons_tried_in_either_method": [1], "starts": {"HSE06": 1, "r²SCAN": 13}, "largest_force_ev_per_angstrom": 0.027, "relaxed_positions_of_atoms_that_moved_over_0.15_angstrom": {"O35": [9.52, 3.74, 1.81], "O42": [10.69, 10.1, 1.28], "O79": [7.12, 5.27, 3.03]}}, {"charge": "−2", "unpaired_electrons": 0, "lowest_of_the_charges_tried_at_fermi_levels": "above 2.76 eV", "formation_energy_in_r2scan_ev": 10.29, "correction_included_in_hse06_ev": 0.45, "bonds_of_the_added_C": "Ga at 1.93, Zn at 2.10, In at 2.13, In at 2.21, Ga at 2.30 Å", "unpaired_electrons_tried_in_either_method": [0], "starts": {"HSE06": 1, "r²SCAN": 9}, "largest_force_ev_per_angstrom": 0.037, "relaxed_positions_of_atoms_that_moved_over_0.15_angstrom": {"Ga6": [2.45, 6.59, 9.97], "Ga8": [8.44, 7.56, 0.17], "Ga12": [0.1, 6.83, 0.45], "In23": [9.66, 1.6, 1.11], "In24": [7.41, 4.63, 9.0], "In25": [11.0, 9.72, 10.26], "In26": [0.89, 8.16, 2.72], "In27": [9.14, 5.78, 3.19], "O31": [10.02, 7.78, 10.07], "O34": [7.76, 1.07, 1.18], "O40": [5.38, 7.42, 3.83], "O41": [9.24, 10.82, 9.7], "O42": [10.53, 10.27, 1.26], "O48": [7.62, 8.91, 1.24], "O52": [1.9, 9.9, 3.07], "O54": [5.57, 2.71, 2.07], "O55": [2.27, 6.77, 3.28], "O59": [3.17, 5.26, 11.16], "O62": [0.66, 8.02, 5.02], "O65": [1.39, 7.43, 8.67], "O72": [7.52, 3.17, 7.47], "O77": [4.59, 2.81, 8.02], "O78": [8.98, 3.24, 9.73], "O79": [7.18, 5.25, 3.04], "O81": [7.21, 8.26, 9.71], "O88": [1.77, 7.61, 0.56], "Zn92": [1.56, 6.09, 4.88], "Zn96": [5.61, 7.16, 10.04], "Zn98": [9.22, 9.24, 2.35], "Zn102": [2.29, 1.19, 9.33], "C105": [9.91, 7.3, 1.92]}}]}